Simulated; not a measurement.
{"formula": "AgBi2PdO6", "space_group": "R3", "property": "orbital make-up of the electronic states", "method": {"name": "r²SCAN, with Löwdin's projections of the states", "program": "our DFT code", "known_error": "In our tests on 61 crystals, our DFT code and VASP agreed within 0.05 eV on a centre and 1 point on a share nine times in ten, but another choice of orbitals often changes a share by 10 to 60% of itself, and typically moves a centre by 0.1 eV, or by 0.3 for an early metal's d and 0.7 for a metal's p."}, "notes": ["Our DFT code projects the states on free atoms' orbitals, made orthogonal by Löwdin's method, and our own script averages over energy, so counts and shares are approximate.", "A shell's centre is the mean energy of the middle 80% of its filled states, over all its element's atoms, and its marks are the means around their 10% and 90% points. Its count includes its share of the bonds, so a formally empty shell has one too.", "What a shell has below the lowest energy that is counted, as in the 2s bands of N, O and F, is left out, so its count can be short.", "Energies are from the Fermi level, and states are counted down to −12 eV, or −17 for Bi 6s. A shell may have gaps between its marks, so its centre is a mean and needn't be a level. Weight in a distant band can pull a mark far out, and the centre too.", "Densities of states are of both spins, and are converged to about 5%, except beside narrow peaks and in dips. Those at the Fermi level are averaged over about 0.1 eV, so beside a steep edge they take in its tail.", "The rest of the states lies in shells that aren't named, such as most elements' outer s, or in no orbital, as between the atoms. Most metals' empty p shells aren't projected on, so their neighbours' counts and shares take in part of that weight.", "These states are calculated without spin–orbit coupling, which would split Bi 6p.", "The remaining notes are on the crystal's structure and ground state.", "Without a U, r²SCAN can turn an insulating oxide or halide with moments into a metal.", "r²SCAN can give a metal moments that are too large, or that the real one lacks, and can choose the wrong order."], "caution": "The crystal's structure or ground state is in some doubt; see the notes after the results.", "values": {"filled_shells": {"Ag 4d": {"electrons_per_atom": 9.7, "centre_eV": -2.65, "lower_mark_eV": -4.7, "upper_mark_eV": -0.8}, "Bi 6s": {"electrons_per_atom": 1.7, "centre_eV": -9.11, "lower_mark_eV": -10.8, "upper_mark_eV": -1.7}, "Bi 6p": {"electrons_per_atom": 1.3, "centre_eV": -4.47, "lower_mark_eV": -6.5, "upper_mark_eV": -1.8}, "Pd 4d": {"electrons_per_atom": 7.9, "centre_eV": -4.31, "lower_mark_eV": -6.5, "upper_mark_eV": -1.5}, "O 2p": {"electrons_per_atom": 4.9, "centre_eV": -3.61, "lower_mark_eV": -6.4, "upper_mark_eV": -1.1}}, "states_at_the_fermi_level_per_eV_per_atom": 0.2, "mean_states_per_eV_per_atom_in_ranges_from_the_fermi_level": {"−1.5 to 0 eV": 0.47, "−0.3 to 0 eV": 0.43, "0 to 0.3 eV": 0.28, "0 to 1.5 eV": 0.19}, "shares_at_the_fermi_level_percent": {"O 2p": 62, "Bi 6s": 12, "Ag 4d": 11, "Pd 4d": 10, "Bi 6p": 2, "the rest": 3}, "states_at_the_fermi_level_per_eV_per_atom_of_its_element": {"Ag 4d": 0.22, "Bi 6s": 0.12, "Bi 6p": 0.024, "Pd 4d": 0.19, "O 2p": 0.2}}, "structure": {"cell": {"a": 5.717, "c": 14.835}, "sites": [["Ag", "3a", 0, 0, 0], ["Bi", "3a", 0, 0, 0.2147], ["Bi", "3a", 0, 0, 0.7289], ["Pd", "3a", 0, 0, 0.5206], ["O", "9b", 0.0567, 0.3368, 0.1165], ["O", "9b", 0.056, 0.6545, 0.272]], "relaxed_in": "r²SCAN", "starting_structure": "a calculated one from the Alexandria database"}, "ground_state": {"method": "r²SCAN", "program": "our DFT code", "energy_above_hull_meV_per_atom": 85, "magnetic_order": "ferromagnetic", "kind_of_order_is_decided_in_this_method": false}, "notes_on_the_results": {"notes": ["Within 1.5 eV of the Fermi level the density of states, per eV and atom and averaged over about 0.1 eV, is highest (0.71) at −0.95 eV. It stays above half of that from −1.23 to −0.12 eV. Unaveraged, it is under 0.002, as in a gap or a very light band, from about +0.43 to +0.68 eV.", "The remaining notes are on the crystal's structure and ground state.", "The magnetic order is undecided, since a rougher run with opposed spins, which are slight within the atomic spheres, ended near or below parallel spins and wasn't followed up."]}, "run_times": {"this_property": ["Our DFT code, r²SCAN single point with density of states (10 atoms, 8×8×8 k-mesh, 14×14×14 k-mesh for the density of states, spin-polarised): 80 s on 16 vCPUs (AMD EPYC)."]}}